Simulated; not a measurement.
{"material": "amorphous SiO₂/largely crystalline HfO₂ with an oxide layer of 50% Ga and 50% Sc", "family": "dipole layers between amorphous silica and largely crystalline hafnia", "design": {"dopant": "Ga", "codopant": "Sc", "share": 50}, "added_cations_1e14_per_cm2": {"Ga": 3.63, "Sc": 3.63}, "method": "Learned potentials made this structure. NEP89 quenched the two films, and PET-MAD relaxed them, and then, with every mass set to 25 u, melted the middle of the stack at 5000 K, held it at 3200 K for 4.5 ps, cooled it to 1400 K in 9 ps and then to 100 K, and relaxed it. r²SCAN at 500 eV (PAW, Γ point, dipole correction) then relaxed it for up to 12 steps, towards 0.12 eV/Å. Atoms tagged 0 stayed where the potentials put them, and those tagged 2 moved as one body. The undoped stacks' and crystalline oxides' values were calculated beforehand in the DFT code, with the same PAW files. A threshold shift is the vacuum step of a blank, which is the same stack with a layer of HfO₂, less this stack's.", "check_against_measurements": "This method missed its check: for six elements, differences between mean shifts were 0.32 V off, where 0.25 was allowed and predicting no change gives 0.44. That supports a large change's direction, and not its size. The other quantities are unchecked. No measured shift was compared for Ga. Measured with Sc alone, in other stacks: −0.05 V for a whole film of its oxide, with fixed charge taken out (Adachi et al., ECS Transactions 11(4), 157, 2007).", "limits": "There is no silicon channel, gate metal or fixed charge, and the layer was put at the interface by hand. The potentials have no explicit long-range electrostatics. PET-MAD's energies favour large dipoles more than r²SCAN's do, so it probably exaggerates differences between layers. The slab's free faces can set its gap. The melt's height is fixed by an assumed volume for each oxide, which the added thickness mostly repeats.", "note": "This is one small glass. Its step scatters from glass to glass by 0.6 to 1.2 V, depending on the layer, so only the mean of many is a prediction. A state's shares are as the DFT code divides it among the atoms, and another division would give other shares.", "zero_of_the_shifts": "The blank only adds HfO₂ to HfO₂, which should shift nothing, yet its vacuum step lies 0.26 ± 0.05 V from that of the stack with no layer, for an unknown cause. So the zero of these shifts is unsure by about that much, and those from the blank were mostly more negative than the measured ones. This layer's mean shift is negative from the blank and positive from the stack with no layer, so the calculation doesn't show which way it moves a threshold.", "threshold_shift_of_all_cells_V": {"mean": -0.052, "standard_error": 0.061, "cells": 126, "mean_from_the_stack_with_no_layer": 0.207}, "r2SCAN": {"vacuum_step_hafnia_less_silica_eV": -2.019, "slab_gap_eV": 3.983, "highest_filled_state_shares": {"O": 0.94, "Si": 0.01, "Hf": 0.03, "Sc": 0.0, "Ga": 0.02}, "lowest_empty_state_shares": {"O": 0.4, "Si": 0.0, "Hf": 0.58, "Sc": 0.01, "Ga": 0.0}, "threshold_shift_V": 0.33, "largest_force_left_eV_per_angstrom": 0.106, "dopants": {"Ga": {"effective_coordination_number": 4.05, "oxygen_bond_angstrom": 1.866, "share_of_its_oxygens_on_Si": 0.33, "share_of_its_oxygens_on_Hf": 0.6}, "Sc": {"effective_coordination_number": 4.73, "oxygen_bond_angstrom": 2.068, "share_of_its_oxygens_on_Si": 0.22, "share_of_its_oxygens_on_Hf": 0.67}}, "Si_O_Si_bridges": 43, "oxygens_on_one_Si": 10, "O_O_bonds": 0}, "structure_from_the_learned_potentials": {"cell_angstrom": [10.5, 10.5, 29.0], "elements": "O O O O O O O O O Si O O Si Si O Si Si Si O O O O O O O Si O O O O O Si O O O O O O O O O O Si Si Si O Si O O O Si O O O Si Si O O Si Si Si O Si O Si Si O O Si O Si Si O Hf O O O O O O O Hf Hf O O O Hf Hf O Hf O O O Hf Hf O Hf O O O Hf O O O O O O Hf O O O O Hf O O Hf O Hf Hf O O O O Hf O Hf O O O O O Hf O Hf Hf O Hf Hf O Hf O Hf O O Sc Sc Ga O Sc O Sc O O O O O Ga Ga O O O Ga O O", "tags": "10010001001010111010110111011000110111100011001000000010111011111011000022212112122111212112221111111212121121222111112212211211122222122122212211111111111111111111", "positions_angstrom": [[1.254, 1.722, 12.516], [7.977, 2.748, 7.051], [0.426, 9.484, 7.634], [2.814, 10.094, 12.819], [2.584, 2.646, 5.924], [4.185, 0.449, 6.385], [9.515, 9.741, 5.447], [1.474, 5.767, 9.934], [2.039, 4.202, 7.95], [7.746, 1.691, 8.247], [0.145, 9.712, 12.442], [6.371, 1.012, 7.79], [2.605, 1.147, 9.663], [0.568, 9.525, 6.007], [3.293, 7.526, 14.92], [5.33, 5.096, 9.94], [1.49, 5.839, 11.536], [9.56, 9.828, 8.421], [6.396, 9.901, 10.529], [1.297, 8.131, 5.51], [8.568, 6.136, 10.31], [4.142, 0.652, 9.833], [8.597, 4.931, 5.81], [8.55, 8.071, 12.136], [7.61, 1.658, 9.909], [2.193, 2.92, 11.967], [0.085, 3.268, 6.422], [8.258, 5.6, 12.889], [5.478, 6.464, 10.82], [8.351, 9.051, 7.666], [9.152, 0.88, 8.251], [5.559, 10.349, 7.043], [2.499, 2.61, 10.382], [0.132, 6.556, 11.999], [2.138, 6.81, 7.686], [1.624, 0.147, 10.493], [9.082, 9.729, 9.989], [5.338, 4.894, 13.716], [1.461, 4.345, 12.132], [9.245, 4.48, 8.394], [2.243, 1.184, 8.076], [7.773, 6.522, 7.761], [8.994, 6.54, 11.834], [4.306, 7.374, 11.485], [9.147, 3.828, 6.885], [1.614, 5.299, 5.627], [5.07, 3.57, 12.724], [8.038, 7.598, 5.424], [1.598, 0.23, 5.674], [6.657, 4.666, 9.021], [1.607, 3.85, 6.432], [4.051, 5.562, 8.944], [10.165, 6.702, 6.79], [6.602, 9.758, 5.903], [7.826, 0.171, 10.599], [1.216, 6.734, 6.35], [3.554, 3.011, 12.829], [4.379, 6.054, 19.417], [4.96, 9.76, 9.808], [2.69, 1.112, 6.507], [2.692, 6.82, 16.29], [9.584, 9.51, 16.716], [9.086, 9.45, 12.757], [4.051, 8.627, 10.518], [1.446, 0.126, 12.149], [8.066, 5.465, 8.941], [5.198, 3.961, 11.113], [8.216, 0.217, 12.171], [8.619, 6.443, 6.388], [5.19, 9.317, 8.275], [2.451, 5.576, 8.698], [8.099, 9.102, 6.054], [5.572, 3.947, 21.758], [4.102, 7.448, 23.146], [2.807, 2.201, 23.521], [4.63, 3.876, 18.282], [5.249, 9.197, 23.571], [7.056, 9.971, 17.502], [6.861, 4.494, 16.666], [8.102, 3.949, 21.568], [1.596, 3.939, 18.006], [6.689, 5.697, 22.049], [1.438, 2.2, 22.046], [3.959, 1.276, 18.07], [7.227, 5.562, 19.675], [2.145, 7.756, 17.578], [1.439, 9.199, 22.044], [10.099, 5.636, 16.691], [0.0, 2.197, 23.572], [2.844, 0.333, 19.425], [6.92, 7.364, 17.756], [2.808, 9.202, 23.518], [2.806, 5.703, 23.52], [4.102, 0.447, 23.148], [0.31, 2.471, 18.406], [3.455, 10.159, 15.933], [2.924, 4.234, 19.415], [6.364, 7.126, 15.15], [9.713, 2.415, 20.086], [8.291, 1.491, 14.98], [7.62, 8.582, 15.954], [2.852, 7.449, 21.561], [1.619, 9.114, 19.891], [5.247, 5.697, 23.571], [1.305, 0.405, 18.032], [8.057, 5.7, 23.525], [6.818, 2.088, 19.956], [8.179, 3.525, 19.526], [0.322, 3.95, 21.759], [6.844, 9.118, 19.98], [0.323, 7.45, 21.758], [0.001, 9.199, 23.571], [9.353, 7.449, 23.151], [5.962, 9.93, 14.963], [1.98, 2.254, 19.876], [5.738, 5.662, 17.843], [9.803, 7.094, 18.324], [0.266, 8.909, 18.172], [4.101, 3.946, 23.149], [8.102, 0.449, 21.567], [9.442, 4.164, 18.029], [8.059, 2.201, 23.526], [8.104, 7.448, 21.567], [1.994, 1.084, 16.065], [1.825, 5.849, 19.93], [6.69, 2.199, 22.051], [4.093, 9.278, 18.941], [4.865, 7.874, 12.926], [8.452, 1.835, 18.056], [2.852, 0.449, 21.562], [5.574, 0.449, 21.759], [9.355, 0.448, 23.15], [0.324, 0.449, 21.755], [1.438, 5.7, 22.045], [3.106, 7.548, 19.478], [5.249, 2.198, 23.576], [6.69, 9.198, 22.048], [7.825, 0.322, 19.291], [5.576, 7.448, 21.758], [9.352, 3.948, 23.153], [8.058, 9.201, 23.524], [8.052, 7.549, 19.403], [2.85, 3.949, 21.564], [10.5, 5.699, 23.574], [7.668, 5.525, 14.719], [3.975, 9.373, 14.149], [4.835, 6.564, 14.287], [8.842, 6.919, 15.774], [8.308, 2.927, 16.379], [9.242, 4.41, 15.387], [5.121, 10.409, 17.081], [3.098, 2.648, 15.71], [2.918, 6.58, 11.873], [0.038, 1.972, 16.452], [1.379, 5.984, 15.92], [9.315, 9.402, 19.441], [6.511, 1.211, 14.564], [9.718, 0.366, 15.376], [8.743, 9.427, 14.354], [5.914, 1.794, 16.284], [4.079, 6.063, 16.713], [4.464, 2.743, 16.868], [0.912, 0.182, 14.76], [6.054, 2.398, 13.256]]}, "structure_after_r2SCAN": {"cell_angstrom": [10.5, 10.5, 29.0], "elements": "O O O O O O O O O Si O O Si Si O Si Si Si O O O O O O O Si O O O O O Si O O O O O O O O O O Si Si Si O Si O O O Si O O O Si Si O O Si Si Si O Si O Si Si O O Si O Si Si O Hf O O O O O O O Hf Hf O O O Hf Hf O Hf O O O Hf Hf O Hf O O O Hf O O O O O O Hf O O O O Hf O O Hf O Hf Hf O O O O Hf O Hf O O O O O Hf O Hf Hf O Hf Hf O Hf O Hf O O Sc Sc Ga O Sc O Sc O O O O O Ga Ga O O O Ga O O", "tags": "10010001001010111010110111011000110111100011001000000010111011111011000022212112122111212112221111111212121121222111112212211211122222122122212211111111111111111111", "positions_angstrom": [[1.286, 1.755, 12.496], [7.977, 2.748, 7.051], [0.426, 9.484, 7.634], [2.858, 10.129, 12.789], [2.584, 2.646, 5.924], [4.185, 0.449, 6.385], [9.515, 9.741, 5.447], [1.492, 5.758, 9.946], [2.039, 4.202, 7.95], [7.746, 1.691, 8.247], [0.176, 9.745, 12.41], [6.371, 1.012, 7.79], [2.627, 1.177, 9.654], [0.568, 9.525, 6.007], [3.371, 7.574, 14.901], [5.334, 5.12, 9.926], [1.524, 5.86, 11.54], [9.56, 9.828, 8.421], [6.404, 9.918, 10.521], [1.297, 8.131, 5.51], [8.586, 6.143, 10.3], [4.168, 0.69, 9.823], [8.597, 4.931, 5.81], [8.585, 8.089, 12.115], [7.618, 1.673, 9.907], [2.234, 2.948, 11.958], [0.085, 3.268, 6.422], [8.298, 5.625, 12.868], [5.491, 6.5, 10.784], [8.351, 9.051, 7.666], [9.152, 0.88, 8.251], [5.559, 10.349, 7.043], [2.531, 2.642, 10.374], [0.166, 6.585, 11.991], [2.138, 6.81, 7.686], [1.65, 0.174, 10.481], [9.086, 9.735, 9.991], [5.359, 4.917, 13.711], [1.52, 4.378, 12.162], [9.245, 4.48, 8.394], [2.243, 1.184, 8.076], [7.773, 6.522, 7.761], [9.032, 6.56, 11.808], [4.328, 7.409, 11.459], [9.147, 3.828, 6.885], [1.614, 5.299, 5.627], [5.101, 3.597, 12.714], [8.038, 7.598, 5.424], [1.598, 0.23, 5.674], [6.657, 4.666, 9.021], [1.607, 3.85, 6.432], [4.051, 5.562, 8.944], [10.165, 6.702, 6.79], [6.602, 9.758, 5.903], [7.835, 0.185, 10.591], [1.216, 6.734, 6.35], [3.598, 3.008, 12.823], [4.477, 6.119, 19.397], [4.969, 9.788, 9.798], [2.69, 1.112, 6.507], [2.756, 6.873, 16.257], [9.676, 9.564, 16.679], [9.124, 9.469, 12.722], [4.049, 8.666, 10.513], [1.48, 0.162, 12.132], [8.066, 5.465, 8.941], [5.209, 4.005, 11.115], [8.221, 0.225, 12.167], [8.619, 6.443, 6.388], [5.19, 9.317, 8.275], [2.451, 5.576, 8.698], [8.099, 9.102, 6.054], [5.671, 4.012, 21.712], [4.201, 7.513, 23.099], [2.906, 2.266, 23.474], [4.72, 3.936, 18.249], [5.348, 9.262, 23.525], [7.136, 10.037, 17.453], [6.942, 4.528, 16.665], [8.2, 4.014, 21.522], [1.695, 3.986, 17.956], [6.788, 5.762, 22.003], [1.537, 2.266, 21.999], [4.073, 1.34, 18.037], [7.311, 5.627, 19.638], [2.221, 7.823, 17.532], [1.538, 9.264, 21.997], [10.164, 5.692, 16.65], [0.099, 2.262, 23.526], [2.942, 0.396, 19.372], [7.006, 7.427, 17.727], [2.906, 9.267, 23.472], [2.904, 5.768, 23.473], [4.201, 0.512, 23.102], [0.396, 2.531, 18.367], [3.518, 10.231, 15.878], [3.011, 4.295, 19.367], [6.41, 7.158, 15.138], [9.8, 2.496, 20.047], [8.36, 1.515, 14.94], [7.677, 8.63, 15.915], [2.951, 7.514, 21.515], [1.71, 9.179, 19.848], [5.346, 5.762, 23.524], [1.416, 0.459, 17.971], [8.155, 5.765, 23.478], [6.906, 2.149, 19.915], [8.257, 3.587, 19.477], [0.421, 4.015, 21.713], [6.937, 9.182, 19.938], [0.422, 7.515, 21.712], [0.099, 9.264, 23.525], [9.452, 7.514, 23.105], [6.027, 9.969, 14.922], [2.066, 2.311, 19.835], [5.819, 5.726, 17.806], [9.889, 7.156, 18.279], [0.355, 8.972, 18.129], [4.2, 4.012, 23.103], [8.201, 0.514, 21.52], [9.538, 4.224, 17.992], [8.157, 2.266, 23.479], [8.202, 7.513, 21.52], [2.058, 1.148, 15.999], [1.912, 5.91, 19.878], [6.788, 2.264, 22.004], [4.173, 9.334, 18.893], [4.922, 7.91, 12.889], [8.543, 1.902, 18.024], [2.951, 0.514, 21.516], [5.673, 0.514, 21.712], [9.454, 0.513, 23.103], [0.422, 0.514, 21.708], [1.536, 5.766, 21.999], [3.195, 7.603, 19.43], [5.348, 2.263, 23.529], [6.789, 9.264, 22.002], [7.914, 0.379, 19.239], [5.675, 7.513, 21.711], [9.451, 4.013, 23.106], [8.157, 9.266, 23.477], [8.141, 7.615, 19.356], [2.948, 4.014, 21.518], [10.598, 5.764, 23.527], [7.73, 5.57, 14.698], [4.035, 9.421, 14.107], [4.902, 6.61, 14.237], [8.896, 6.966, 15.744], [8.398, 2.959, 16.327], [9.309, 4.462, 15.356], [5.192, 10.472, 17.014], [3.169, 2.714, 15.686], [2.951, 6.612, 11.868], [0.098, 2.023, 16.416], [1.445, 6.038, 15.882], [9.404, 9.478, 19.385], [6.586, 1.245, 14.512], [9.793, 0.399, 15.321], [8.812, 9.447, 14.329], [5.984, 1.849, 16.222], [4.132, 6.128, 16.721], [4.549, 2.81, 16.827], [0.98, 0.24, 14.698], [6.108, 2.438, 13.228]]}, "run_times": ["melt and quench of 2 cells with the learned potential PET-MAD, 64 runs (164 atoms): 2,582 to 6,351 s each on 4 vCPUs (AMD EPYC, Intel Xeon).", "r²SCAN relaxation, 127 runs (164 atoms): 113 to 1,102 s each on 16 vCPUs (AMD EPYC, Intel Xeon).", "HSE06 single point, 4 runs (164 atoms): 692 to 893 s each on 16 vCPUs (AMD EPYC, Intel Xeon)."]}